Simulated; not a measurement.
{"material": "amorphous Ta₂O₅", "defect": "Os in place of Ta", "method": "These results are calculated by density functional theory, in the hybrid HSE06 unless a key names another functional. The film is modelled by 6 periodic cells, with no surface, which were chosen from 8 for a low energy and a wide gap. First the learned potential PET-MAD-S 1.6 quenched them from the melt at about 70 K/ps, with springs to keep hot anions from pairing. r²SCAN then aged each by keeping whichever of over 100 local disturbances lowered it, and r²SCAN+rVV10 relaxed it to zero stress. Plain r²SCAN then relaxed its atoms once more. Each site is a random Ta atom of a cell. The film only relaxes about the defect, and isn't melted or annealed with it, so an impurity that was there during growth may be bonded otherwise. Our plane-wave PAW DFT code relaxed each charge at fixed volume and spin, first in r²SCAN (500 eV) from distorted starts and from the neighbouring charges' structures, and then in HSE06 (450 eV) from the best of those, at Γ. Spin–orbit coupling and zero-point motion are left out. Charged cells have Kumagai and Oba's correction, and vertical levels that of Gake et al., both in our own code, with the film's dielectric constants from perturbation theory in r²SCAN, at Γ in one to three of its cells. A carrier that is trapped away from the defect gets a point charge of its own, even in a neutral cell. With a distant carrier the correction is rough, and can be off by more than the error stated below.", "known_error": "In our tests, mostly on vacancies, H and main-group guests in oxides and nitrides, a site's thermodynamic level in HSE06 moved by 0.05 eV in VASP at the same structures (root mean square), by 0.2 in a cell four times as large, and by 0.2 with 60% more starts, which moved a mean of six sites by 0.1. Most hardly moved, and a few by 1 eV or more. Those starts moved HSE06's vertical levels by 0.4 eV, and formation energies in both HSE06 and r²SCAN by 0.2, apart from two sites in Si₃N₄. Where we compared them, HSE06's gaps of such cells lay from about 1.5 eV under measured ones (SiO₂ and AlN) to about 1 over (Nb₂O₅), so whether a level near an edge is in a real film's gap isn't settled.", "check_against_measurements": "In HSE06, eleven vertical levels in amorphous oxides were 0.9 eV from measured absorption, photoemission and detrapping energies (root mean square), which misses our bar of 0.6, though an absorption also has the attraction that these leave out. The error in a change was 1.2 eV, against 2.1 for predicting none. HSE06's thermodynamic levels in two silicate glasses failed against redox potentials in melts: under 80% of pairs were in order, and changes were worse than predicting none. A melt compensates each charge and these cells don't, and the errors follow the defect's charge, by about 1 eV for each unit.", "definitions": "A level is the Fermi level at which two relaxed charges are equal in energy, whatever barrier lies between them. A vertical level keeps the atoms of its first charge, and has no attraction between electron and hole. Each method's edges are its own highest filled and lowest empty levels of the same cell with nothing added. They can be tail states, and they and the film's own traps can lie on the miscoordinated atoms that a fast quench leaves. U is the level at which a charge gains an electron less that at which it loses one. It is given only at sites where every carrier is on or beside the defect, and the spin on the Os changes in both steps with no bond between anions made or broken, so its mean needn't be the difference of the mean levels. A carrier counts as spread if under about half of it lies in a sphere of 15 atoms' volume. So small a cell can't hold a shallow, hydrogen-like state. A state with no unpaired electron is spin-restricted. Each method has its own state of each charge, which is the lowest that it found, except that one with a spread carrier has to be 0.7 eV lower to count, and one with a carrier trapped elsewhere 0.5 eV. Charges that weren't tried can be lower, as the film itself can trap further carriers. A bond is any contact within 0.45 Å of the covalent radii's sum that no third atom bridges at over 80°. But two cations, or two anions, that have two N or O neighbours in common count as bonded only if they share a filled orbital near the gap. Formation energies have the Fermi level at the method's own valence edge, and exchange atoms with hcp Os and bcc Ta. They leave out what the glass itself gained, where undoing the defect shows a gain. If the Os held all the change, its formal valence would be the charge plus 5.", "charges_tried": ["+1", "0", "−1", "−2", "−3"], "sites": 6, "levels": [{"charges": "+1/0", "above_valence_edge_in_hse06_ev": {"mean": 2.18, "standard_deviation": 0.38, "sites": 6}, "below_conduction_edge_in_hse06_ev": {"mean": 2.71, "standard_deviation": 0.42, "sites": 6}, "above_valence_edge_by_site_in_hse06_ev": [2.34, 1.99, 1.97, 1.73, 2.21, 2.82], "above_valence_edge_in_r2scan_ev": {"mean": 1.63, "standard_deviation": 0.37, "sites": 6}}, {"charges": "0/−1", "above_valence_edge_in_hse06_ev": {"mean": 3.09, "standard_deviation": 0.23, "sites": 6}, "below_conduction_edge_in_hse06_ev": {"mean": 1.8, "standard_deviation": 0.24, "sites": 6}, "above_valence_edge_by_site_in_hse06_ev": [3.13, 3.12, 3.0, 3.13, 2.71, 3.43], "above_valence_edge_in_r2scan_ev": {"mean": 2.43, "standard_deviation": 0.24, "sites": 6}}, {"charges": "−1/−2", "above_valence_edge_in_hse06_ev": {"mean": 3.7, "standard_deviation": 0.21, "sites": 6}, "below_conduction_edge_in_hse06_ev": {"mean": 1.19, "standard_deviation": 0.2, "sites": 6}, "above_valence_edge_by_site_in_hse06_ev": [3.66, 3.84, 3.69, 3.92, 3.32, 3.74], "above_valence_edge_in_r2scan_ev": {"mean": 2.94, "standard_deviation": 0.18, "sites": 6}}, {"charges": "−2/−3", "above_valence_edge_in_hse06_ev": {"mean": 4.29, "standard_deviation": 0.39, "sites": 6}, "below_conduction_edge_in_hse06_ev": {"mean": 0.6, "standard_deviation": 0.37, "sites": 6}, "above_valence_edge_by_site_in_hse06_ev": [3.97, 4.74, 4.39, 4.7, 3.8, 4.14], "above_valence_edge_in_r2scan_ev": {"mean": 3.4, "standard_deviation": 0.31, "sites": 6}}], "vertical_levels": [{"from_charge": "+1", "to_charge": "0", "above_valence_edge_in_hse06_ev": {"mean": 3.26, "standard_deviation": 0.41, "sites": 6}, "below_conduction_edge_in_hse06_ev": {"mean": 1.62, "standard_deviation": 0.45, "sites": 6}, "above_valence_edge_by_site_in_hse06_ev": [3.45, 3.04, 3.25, 2.83, 3.04, 3.97]}, {"from_charge": "0", "to_charge": "+1", "above_valence_edge_in_hse06_ev": {"mean": 1.06, "standard_deviation": 0.28, "sites": 6}, "below_conduction_edge_in_hse06_ev": {"mean": 3.83, "standard_deviation": 0.3, "sites": 6}, "above_valence_edge_by_site_in_hse06_ev": [0.91, 1.02, 0.81, 0.8, 1.38, 1.41]}, {"from_charge": "0", "to_charge": "−1", "above_valence_edge_in_hse06_ev": {"mean": 3.95, "standard_deviation": 0.16, "sites": 6}, "below_conduction_edge_in_hse06_ev": {"mean": 0.94, "standard_deviation": 0.19, "sites": 6}, "above_valence_edge_by_site_in_hse06_ev": [4.08, 3.83, 3.82, 3.85, 3.89, 4.2]}, {"from_charge": "−1", "to_charge": "0", "above_valence_edge_in_hse06_ev": {"mean": 2.2, "standard_deviation": 0.31, "sites": 6}, "below_conduction_edge_in_hse06_ev": {"mean": 2.69, "standard_deviation": 0.31, "sites": 6}, "above_valence_edge_by_site_in_hse06_ev": [2.2, 2.39, 2.19, 2.4, 1.59, 2.43]}, {"from_charge": "−1", "to_charge": "−2", "above_valence_edge_in_hse06_ev": {"mean": 4.46, "standard_deviation": 0.08, "sites": 6}, "below_conduction_edge_in_hse06_ev": {"mean": 0.43, "standard_deviation": 0.09, "sites": 6}, "above_valence_edge_by_site_in_hse06_ev": [4.48, 4.51, 4.35, 4.51, 4.35, 4.54]}, {"from_charge": "−2", "to_charge": "−1", "above_valence_edge_in_hse06_ev": {"mean": 2.93, "standard_deviation": 0.32, "sites": 6}, "below_conduction_edge_in_hse06_ev": {"mean": 1.95, "standard_deviation": 0.3, "sites": 6}, "above_valence_edge_by_site_in_hse06_ev": [2.61, 3.19, 3.02, 3.33, 2.5, 2.96]}, {"from_charge": "−2", "to_charge": "−3", "above_valence_edge_in_hse06_ev": {"mean": 4.94, "standard_deviation": 0.12, "sites": 5}, "below_conduction_edge_in_hse06_ev": {"mean": -0.05, "standard_deviation": 0.11, "sites": 5}, "above_valence_edge_by_site_in_hse06_ev": [4.86, null, 5.02, 5.12, 4.84, 4.87], "notes_on_hse06": ["At 3 of the 6 sites it lies within the conduction band.", "At 1 of the 6 sites there is no value, as a carrier lay away from the defect, the orbital nearest the gap wasn't the defect's, the changed state wasn't found on it, or a calculation failed. The mean leaves such sites out."]}, {"from_charge": "−3", "to_charge": "−2", "above_valence_edge_in_hse06_ev": {"mean": 3.61, "standard_deviation": 0.6, "sites": 6}, "below_conduction_edge_in_hse06_ev": {"mean": 1.28, "standard_deviation": 0.58, "sites": 6}, "above_valence_edge_by_site_in_hse06_ev": [3.11, 4.24, 3.77, 4.26, 2.79, 3.46]}], "u_by_charge_in_hse06_ev": {"0": {"mean": 0.91, "standard_deviation": 0.34, "sites": 6}, "−1": {"mean": 0.61, "standard_deviation": 0.17, "sites": 6}, "−2": {"mean": 0.59, "standard_deviation": 0.23, "sites": 6}}, "states_in_hse06": [{"charge": "+1", "sites_by_where_its_carriers_lie": {"on or beside the defect": 6}, "sites_where_it_is_the_lowest_of_the_charges_tried_somewhere_in_the_gap": 6, "sites_by_unpaired_electrons": {"2": 5, "0": 1}, "sites_by_element_with_most_spin": {"Os": 5}, "spin_on_the_added_Os_where_the_state_has_unpaired_electrons": {"mean": 1.21, "standard_deviation": 0.03, "sites": 5}, "bonds_of_the_added_Os": {"O": {"mean_number": 5.8, "mean_length_angstrom": 1.9}}, "formation_energy_in_r2scan_ev": {"mean": 6.37, "standard_deviation": 0.51, "sites": 6}}, {"charge": "0", "sites_by_where_its_carriers_lie": {"on or beside the defect": 6}, "sites_where_it_is_the_lowest_of_the_charges_tried_somewhere_in_the_gap": 6, "sites_by_unpaired_electrons": {"3": 5, "1": 1}, "sites_by_element_with_most_spin": {"Os": 6}, "spin_on_the_added_Os_where_the_state_has_unpaired_electrons": {"mean": 1.7, "standard_deviation": 0.52, "sites": 6}, "bonds_of_the_added_Os": {"O": {"mean_number": 6.0, "mean_length_angstrom": 1.94}}, "formation_energy_in_r2scan_ev": {"mean": 8.0, "standard_deviation": 0.38, "sites": 6}}, {"charge": "−1", "sites_by_where_its_carriers_lie": {"on or beside the defect": 6}, "sites_where_it_is_the_lowest_of_the_charges_tried_somewhere_in_the_gap": 6, "sites_by_unpaired_electrons": {"2": 6}, "sites_by_element_with_most_spin": {"Os": 6}, "spin_on_the_added_Os_where_the_state_has_unpaired_electrons": {"mean": 1.4, "standard_deviation": 0.02, "sites": 6}, "bonds_of_the_added_Os": {"O": {"mean_number": 5.8, "mean_length_angstrom": 1.98}}, "formation_energy_in_r2scan_ev": {"mean": 10.43, "standard_deviation": 0.22, "sites": 6}}, {"charge": "−2", "sites_by_where_its_carriers_lie": {"on or beside the defect": 6}, "sites_where_it_is_the_lowest_of_the_charges_tried_somewhere_in_the_gap": 6, "sites_by_unpaired_electrons": {"1": 6}, "sites_by_element_with_most_spin": {"Os": 6}, "spin_on_the_added_Os_where_the_state_has_unpaired_electrons": {"mean": 0.75, "standard_deviation": 0.02, "sites": 6}, "bonds_of_the_added_Os": {"O": {"mean_number": 5.8, "mean_length_angstrom": 2.01}}, "formation_energy_in_r2scan_ev": {"mean": 13.37, "standard_deviation": 0.14, "sites": 6}}, {"charge": "−3", "sites_by_where_its_carriers_lie": {"on or beside the defect": 6}, "sites_where_it_is_the_lowest_of_the_charges_tried_somewhere_in_the_gap": 6, "sites_by_unpaired_electrons": {"0": 6}, "bonds_of_the_added_Os": {"O": {"mean_number": 5.8, "mean_length_angstrom": 2.04}, "Ta": {"mean_number": 0.2, "mean_length_angstrom": 2.51}}, "formation_energy_in_r2scan_ev": {"mean": 16.77, "standard_deviation": 0.3, "sites": 6}}], "film": {"cells": 6, "atoms_in_a_cell": {"O": 75, "Ta": 30}, "atoms_of_all_its_cells_by_number_of_bonds_in_r2scan": {"O": {"2": 305, "3": 144, "4": 1}, "Ta": {"4": 2, "5": 50, "6": 109, "7": 18, "8": 1}}, "density_in_r2scan_rvv10_g_per_cm3": 7.66, "static_dielectric_constant_in_r2scan": 22.49, "electronic_dielectric_constant_in_r2scan": 4.44, "gap_in_hse06_ev": 4.88, "gap_in_r2scan_ev": 3.78, "cells_found_to_trap_one_hole_stably_with_nothing_added_in_hse06": "6 of 6", "level_of_that_hole_above_valence_edge_in_hse06_ev": {"mean": 1.01, "standard_deviation": 0.08, "sites": 6}, "cells_found_to_trap_one_electron_stably_with_nothing_added_in_hse06": "6 of 6", "level_of_that_electron_above_valence_edge_in_hse06_ev": {"mean": 4.6, "standard_deviation": 0.14, "sites": 6}}, "run_times": ["a batch of r²SCAN relaxations in our DFT code, 117 runs (105 atoms): 13 to 665 s each on 16 vCPUs (AMD EPYC, Intel Xeon).", "a batch of HSE06 relaxations in our DFT code, 42 runs (105 atoms): 37 to 734 s each on 16 vCPUs (AMD EPYC, Intel Xeon).", "a batch of HSE06 single points in our DFT code, 6 runs (105 atoms): 639 to 846 s each on 16 vCPUs (AMD EPYC)."]}